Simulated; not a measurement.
{"formula": "Ti2RhPd2", "space_group": "Cmcm", "property": "optical response and colour of a metal", "method": {"name": "r²SCAN", "program": "dft", "known_error": "In our tests on 21 metals, its reflectance near 633 nm missed the measured one by 4 percentage points in the median, but by 19 to 28 in copper, TiN and AuAl₂, and in an earlier test by 38 in VN."}, "notes": ["The spectrum is that of independent particles, without local fields or spin–orbit coupling. The free electrons' damping isn't calculated, but taken as 0.1 eV. The transitions between bands are smeared by 0.1 eV, and their lifetimes, which would smooth peaks and dips, are left out.", "A reflectance is a flat surface's at normal incidence, and the colour is that of its mirror reflection in daylight. They and ε are means over polarisations. The film is free-standing and has that mean ε, and the sunlight is AM1.5G. The sphere is far smaller than the wavelength, and a value for a range is a mean over photon energy.", "The lowest plasmon is taken as the first energy at which ε₁ rises through zero with an ε₂ under 2, or under 5 if that zero is sharp. The strongest peak of energy loss can lie far higher. Over 8 eV ε₁ often grazes zero, so the plasmon can be many eV wide, and another zero could have counted. Its energy hasn't been tested against measurement."], "values": {"unscreened_plasma_energy_of_free_electrons_eV": 3.92, "least_unscreened_plasma_energy_over_polarisations_eV": 2.41, "polarisation_of_plasmon_and_onset": "along b", "lowest_plasmon_eV": 11.17, "interband_onset_eV": null, "reflectance_percent": {"450 nm": 53, "550 nm": 49, "633 nm": 46, "650 nm": 46}, "permittivity_at_633_nm": {"ε1": 16, "ε2": 17}, "interband_ε2": {"0.5 eV": 72, "0.75 eV": 36, "1 eV": 15, "1.25 eV": 11, "1.5 eV": 11, "2 eV": 18, "3 eV": 26, "5 eV": 10}, "colour_CIELAB": {"L*": 75, "a*": -1, "b*": -4, "C*": 4}, "sunlight_absorbed_by_an_opaque_piece_percent": 48, "daylight_through_a_10_nm_film_percent": 20, "width_of_hyperbolic_range_eV": 0.0, "absorption_of_a_small_sphere_in_water_um2_per_um3": {"400 to 700 nm": 7.3, "700 to 1350 nm": 6.5}, "mean_interband_ε2_from_800_to_2500_nm": 25}, "structure": {"cell": {"a": 14.6, "b": 4.541, "c": 4.541}, "sites": [["Ti", "8g", 0.1053, 0.2494, 0.25], ["Rh", "4c", 0, 0.7483, 0.25], ["Pd", "8g", 0.1936, 0.7491, 0.25]], "relaxed_in": "r²SCAN", "starting_structure": "a calculated one, made by putting other elements into a structure from the Materials Project or the Crystallography Open Database and relaxing it with the learned potential PET-OMat"}, "ground_state": {"method": "r²SCAN", "program": "dft", "energy_above_hull_meV_per_atom": 14, "magnetic_order": "none"}, "notes_on_the_results": {"notes": ["The free electrons' plasma energy is 3.92 eV (2.4 along a, 4.5 along b and 4.5 along c). The plasmon is given for light polarised along b, where the crystal conducts best. That polarisation's ε₁ first rises through zero at 1.32 eV, but with an ε₂ of 12 that is too damped to count as a plasmon. The lowest zero that is sharp, or has little loss, is the plasmon at 11.17 eV.", "Up to 8 eV, the mean ε₂ of the transitions between bands has a local peak of 31 at 3.4 eV. For light polarised along b, the ε₂ of the transitions between bands is already over 1 at 0.3 eV, the lowest energy that is looked at, so no onset is given. A clear window, in which it stays under 1 just above the plasmon, is looked for only where the plasmon lies under 5 eV.", "At 633 nm, depending on the polarisation, it reflects 52% along a, 44% along b and 44% along c, a contrast of 8 points.", "Between 0.5 and 5 eV, a small sphere of it in water absorbs with its most prominent peak at 1.29 eV, where its cross-section for each volume is 8.6 μm² per μm³ and ε is −1.1 + 12i for the polarisation that absorbs most. By 5 eV that cross-section has risen further, to 47. The sphere's plasmon needs ε₁ near −3.5 and a small ε₂.", "From 0.98 eV to 1.32 eV, ε₁ is negative for one polarisation and positive for another, and that is the widest of several such stretches. But to count as hyperbolic it has to be larger in size than ε₂ in both, and no such range is 0.05 eV wide. Within that stretch it comes nearest at 1.14 eV, where ε is 6.4 + 12i along a, −7.4 + 14i along b and −7.4 + 14i along c.", "The remaining notes are on the crystal's structure and ground state.", "The crystal's structure is within 0.1 Å of space group I4/mmm."]}, "run_times": {"this_property": ["r²SCAN single point with independent-particle optics (10 atoms, 400 k-points, 100-point k-mesh for the optics, 176 bands, k·p interpolation between the k-points): 2.2 min on 4 vCPUs (AMD EPYC)."]}}